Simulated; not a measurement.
{"formula": "Li4Y3BiSe8", "space_group": "R-3m", "property": "refractive index and optical absorption", "method": {"name": "r²SCAN with spin–orbit coupling, by independent particles, with the shift that would give HSE06's gap without the coupling, and without excitons, local fields or phonons", "program": "dft", "known_error": "In our tests it missed 15 measured gaps of compounds of Tl, Pb or Bi by 0.4 eV on average, mostly too low, and eight refractive indices were 4% too high."}, "notes": ["Each transition is smeared by 0.1 eV, which limits how well an onset is placed.", "The remaining notes are on the crystal's structure and ground state.", "Without spin–orbit coupling, the gap in r²SCAN of a compound of Pb, Bi or Po can be far wider than the real one, as it is in PbTe and Bi₂Te₃.", "With spin–orbit coupling a gap in r²SCAN is usually too narrow, so it needn't be nearer the real one than the gap without."], "values": {"refractive_index_at_long_wavelengths": 2.68, "electronic_permittivity": 7.17, "refractive_index_at_589_nm": 2.99, "refractive_index_at_589_nm_by_polarisation": {"across c": 3.05, "along c": 2.87}, "birefringence_at_long_wavelengths": 0.121, "birefringence_at_589_nm": 0.181, "abbe_number": null, "onset_of_direct_absorption_at_1_per_μm_eV": 2.63, "onset_above_band_gap_eV": 0.38, "onset_of_direct_absorption_at_10_per_μm_eV": 2.79, "direct_absorption_at_589_nm_per_μm": 0, "efficiency_of_an_ideal_solar_cell_0.5_μm_thick_by_direct_absorption_percent": 9.2}, "structure": {"cell": {"a": 8.167, "c": 19.551}, "sites": [["Li", "3a", 0, 0, 0], ["Li", "9e", 0.5, 0, 0], ["Y", "9d", 0.5, 0, 0.5], ["Bi", "3b", 0, 0, 0.5], ["Se", "6c", 0, 0, 0.25], ["Se", "18h", 0.1641, 0.8359, 0.0817]], "relaxed_in": "r²SCAN", "starting_structure": "a calculated one from the Alexandria database"}, "ground_state": {"method": "r²SCAN", "program": "dft", "energy_above_hull_meV_per_atom": 4, "magnetic_order": "none"}, "notes_on_the_results": {"notes": ["Every transition is moved up by 0.43 eV, which without the coupling would make the least direct gap 2.79 eV, as in HSE06. The coupling narrows r²SCAN's least direct gap by 0.42 eV, to 1.93 eV, which the shift makes 2.36 eV. It narrows r²SCAN's band gap by 0.37 eV, and the same change turns the 2.61 eV in HSE06 into 2.24 eV. The calculated cell is nearly 4 copies of a smaller one, whose bands it folds together, so the least direct gap here may be an indirect gap of that smaller cell.", "The polarisations' onsets lie close together: their spread, from where one reaches 1 per μm to where all do, is 0.03 eV.", "Up to 9 eV, the mean ε₂, smoothed by 0.1 eV, has peaks of 10 at 4.6 eV and 9.1 at 6.3 eV.", "The mean index rises by 0.4170 from 656 to 486 nm, for an Abbe number of 4.8, which doesn't count, since the crystal absorbs at or near those wavelengths.", "Sunlight (AM1.5G) offers 9.9 mA/cm² above the band gap of 2.24 eV, of which a film 500 nm thick on a mirror, with no reflection at its front, absorbs 5.2 by direct transitions. With only the radiative loss of a perfect absorber with that gap, a film's efficiency would be 9.2%.", "Without the coupling, by the same functional and shift, absorption would reach 1 per μm at 3.02 eV, which is 0.41 eV above its band gap of 2.61 eV; the spread between polarisations would be 0.08 eV; the index at 589 nm would be 2.86; the Abbe number would be 8.9; a film's efficiency would be 4.2%.", "HSE06's own gap with the coupling is 2.13 eV, where this spectrum takes 2.24."]}, "run_times": {"this_property": ["r²SCAN single point (16 atoms, 3×3×3 k-mesh): 10 s on 4 vCPUs (Intel Xeon).", "HSE06 single point with band energies (16 atoms, 3×3×3 k-mesh, bands at 3 k-points): 29 s on 16 vCPUs (Intel Xeon).", "r²SCAN+SOC single point with band energies (16 atoms, 3×3×3 k-mesh, with a search for the band edges over many further k-points): 17 s on 16 vCPUs (Intel Xeon).", "r²SCAN+SOC single point with independent-particle optics (16 atoms, 4×4×4 k-mesh, 12×12×12 k-mesh for the optics, 358 bands): 19 min on 16 vCPUs (Intel Xeon).", "r²SCAN single point with independent-particle optics (16 atoms, 4×4×4 k-mesh, 12×12×12 k-mesh for the optics, 179 bands): 77 s on 16 vCPUs (Intel Xeon).", "r²SCAN single point with independent-particle optics (16 atoms, 4×4×4 k-mesh, 179 bands, k·p interpolation between the k-points): 1.9 min on 4 vCPUs (Intel Xeon).", "Together these used 5.7 vCPU-hours."]}}